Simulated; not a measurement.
{"formula": "V5O9", "space_group": "P-1", "property": "optical response and colour of a metal", "method": {"name": "r²SCAN+U (U = 1 eV on V)", "program": "dft", "known_error": "In our tests on 21 metals, its reflectance near 633 nm missed the measured one by 4 percentage points in the median, but by 19 to 28 in copper, TiN and AuAl₂, and in an earlier test by 38 in VN."}, "notes": ["The spectrum is that of independent particles, without local fields or spin–orbit coupling. The free electrons' damping isn't calculated, but taken as 0.1 eV. The transitions between bands are smeared by 0.1 eV, and their lifetimes, which would smooth peaks and dips, are left out.", "A reflectance is a flat surface's at normal incidence, and the colour is that of its mirror reflection in daylight. They and ε are means over polarisations. The film is free-standing and has that mean ε, and the sunlight is AM1.5G. The sphere is far smaller than the wavelength, and a value for a range is a mean over photon energy. The dip is the lowest clear local minimum from 390 to 750 nm, and its place is only rough.", "These are the figures of the magnetic order that is given, and can change much with that order. The plasma energy and colour can be far off if the moments are false.", "The remaining notes are on the crystal's structure and ground state.", "r²SCAN+U can choose the wrong magnetic order, or give one to a crystal that really has none."], "caution": "The crystal's structure or ground state is in some doubt; see the notes after the results.", "structure": {"cell": {"a": 5.5, "b": 6.962, "c": 8.404, "alpha": 70.55, "beta": 74.75, "gamma": 71.83}, "sites": [["V", "1a", 0, 0, 0], ["V", "1c", 0, 0.5, 0], ["V", "2i", 0.2659, 0.1833, 0.5754], ["V", "2i", 0.2782, 0.6776, 0.5833], ["V", "2i", 0.3599, 0.6634, 0.1963], ["V", "2i", 0.3593, 0.145, 0.2124], ["O", "2i", 0.0282, 0.688, 0.756], ["O", "2i", 0.0636, 0.7021, 0.4194], ["O", "2i", 0.0907, 0.696, 0.0788], ["O", "2i", 0.2526, 0.9631, 0.136], ["O", "2i", 0.2873, 0.996, 0.7943], ["O", "2i", 0.3113, 0.9643, 0.4647], ["O", "2i", 0.3719, 0.3498, 0.9772], ["O", "2i", 0.4086, 0.3488, 0.3269], ["O", "2i", 0.4189, 0.3678, 0.633]], "relaxed_in": "r²SCAN+U (U = 1 eV on V)", "starting_structure": "a measured one from the Crystallography Open Database"}, "values": {"unscreened_plasma_energy_of_free_electrons_eV": null, "polarisation_of_plasmon_and_onset": "none, as they are those of the mean ε", "lowest_plasmon_eV": null, "interband_onset_eV": null, "reflectance_percent": {"450 nm": 16, "550 nm": 14, "633 nm": 20, "650 nm": 21}, "permittivity_at_633_nm": {"ε1": 3.1, "ε2": 4.0}, "dip_in_reflectance": {"wavelength_nm": 520, "reflectance_percent": 13}, "interband_ε2": {"0.5 eV": 12, "0.75 eV": 12, "1 eV": 12, "1.25 eV": 8.1, "1.5 eV": 6.6, "2 eV": 3.8, "3 eV": 1.6, "5 eV": 5.7}, "colour_CIELAB": {"L*": 46, "a*": 10, "b*": -2, "C*": 11}, "sunlight_absorbed_by_an_opaque_piece_percent": 74, "daylight_through_a_10_nm_film_percent": 75, "width_of_hyperbolic_range_eV": 0.0, "absorption_of_a_small_sphere_in_water_um2_per_um3": {"400 to 700 nm": 8.9, "700 to 1350 nm": 9.8}, "mean_interband_ε2_from_800_to_2500_nm": 9.8}, "ground_state": {"method": "r²SCAN+U", "program": "dft", "energy_above_hull_meV_per_atom": 1, "magnetic_order": "ferromagnetic"}, "notes_on_the_results": {"notes": ["In this method it is a semimetal, whose few free carriers depend on how the Fermi level is smeared. Their plasma energy comes out about 0.4 eV (0.6 at 41° from b, 0.4 at 27° from a and 0.2 at 16° from c), which is too rough to count as a value, and the plasmon gets none either.", "Up to 8 eV, the mean ε₂ of the transitions between bands has local peaks of 13 at 0.9 eV and 6.7 at 7.3 eV. It is already over 1 at 0.3 eV, the lowest energy that is looked at, so no onset is given.", "At 633 nm, depending on the polarisation, the reflectance runs from 15 to 23%, a contrast of 8 points.", "Between 0.5 and 5 eV, a small sphere of it in water absorbs with its most prominent peak at 1.82 eV, where its cross-section for each volume is 14 μm² per μm³ and ε is 1.2 + 4.1i for the polarisation that absorbs most. By 5 eV that cross-section has risen further, to 29. The sphere's plasmon needs ε₁ near −3.5 and a small ε₂.", "From 7.57 eV to 8 eV, the highest that is looked at, ε₁ is negative for one polarisation and positive for another. But to count as hyperbolic it has to be larger in size than ε₂ in both, and no such range is 0.05 eV wide. Within that stretch it comes nearest at 7.96 eV, where ε is −0.56 + 5.8i at 25° from a and 0.61 + 6.2i at 55° from c.", "The remaining notes are on the crystal's structure and ground state.", "The crystal comes out as a metal with its U, which suits insulators: a U favours moments, and an order of charges or orbitals that would open a gap can be missed."]}, "run_times": {"this_property": ["r²SCAN+U single point with independent-particle optics (28 atoms, 336 k-points, 146 empty bands, spin-polarised): 4.3 h on 16 vCPUs (AMD EPYC)."]}}